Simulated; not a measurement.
{"formula": "Rb(O2)3F2", "space_group": "C2/m", "property": "relaxed structure and formation energy", "method": {"name": "r²SCAN+rVV10", "program": "dft", "known_error": "On layered crystals in our tests, it missed measured formation enthalpies by 0.08 eV per atom and volumes by 1.9% on average. Its competing phases and elements may have used any of our builds. Put on one zero, their energies agreed within 0.13 meV per atom in nine of ten, but about one magnetic run in fifty ended in another state."}, "notes": ["The hull is built from a list of measured and predicted phases of these elements, in the same method. Most of those were relaxed by a learned potential and then loosely by DFT, which in a few left the potential's cell as it was.", "A label such as O1 counts that element's sites, in the structure's order.", "The formation energy is relative to bcc Rb, O₂ molecules and F₂ molecules.", "Our list of phases has no other structure of this formula, so none was compared.", "r²SCAN+rVV10 can give a metal moments that are too large, or that the real one lacks, and can choose the wrong order."], "caution": "Some of these results are doubtful; see the notes after them.", "values": {"formation_energy_eV_per_atom": -0.665, "energy_above_hull_meV_per_atom": 76, "cohesive_energy_eV_per_atom": 2.85, "band_gap_eV": 0.0, "states_at_fermi_level_per_eV_per_atom": 0.46, "unenhanced_sommerfeld_coefficient_mJ_per_K2_per_mol_of_atoms": 1.09, "density_g_per_cm3": 2.56, "volume_Å3_per_atom": 15.82, "magnetic_order": "antiferromagnetic", "kind_of_order_is_decided_in_this_method": false, "net_moment_μB_per_formula_unit": 0.0, "dimensions_of_bonding": 2, "is_polar": false, "nearest_neighbours_Å": {"O–O": 1.19, "O–F": 2.25, "Rb–F": 2.65}, "neighbours": {"Rb": "6 F (2 at 2.65 and 4 at 2.81 Å) [RbF₆ octahedron, angles 76 to 104°]", "O1": "1 O at 1.20 Å", "O2": "1 O at 1.19 Å", "O3": "1 O at 1.19 Å", "F": "1 O at 2.25 Å and 3 Rb (1 at 2.65 and 2 at 2.81 Å)"}, "lowest_mixture_of_other_formulas": [{"formula": "O2", "space_group": "C2/m", "share_of_atoms": 0.667, "formation_energy_eV_per_atom": -0.068, "structure_is_from": "the Materials Project"}, {"formula": "RbF2", "space_group": "I4/mmm", "share_of_atoms": 0.333, "formation_energy_eV_per_atom": -2.086, "structure_is_from": "Alexandria"}], "energy_above_that_mixture_meV_per_atom": 76}, "structure": {"cell": {"a": 7.083, "b": 4.416, "c": 9.27, "beta": 100.84}, "sites": [["Rb", "2a", 0, 0, 0], ["O", "4i", 0.0852, 0, 0.5009], ["O", "4i", 0.3793, 0, 0.3105], ["O", "4i", 0.4499, 0, 0.6715], ["F", "4i", 0.2963, 0, 0.8633]], "relaxed_in": "r²SCAN+rVV10", "before_relaxation": {"source": "a calculated one from the Alexandria database", "space_group": "P-1", "cell": {"a": 4.186, "b": 4.399, "c": 9.645, "alpha": 82.88, "beta": 81.01, "gamma": 69.7}, "sites": [["Rb", "1a", 0, 0, 0], ["O", "2i", 0.0487, 0.1122, 0.5093], ["O", "2i", 0.4143, 0.3435, 0.7242], ["O", "2i", 0.4751, 0.5979, 0.7091], ["F", "2i", 0.2978, 0.3358, 0.1271]]}}, "notes_on_the_results": {"notes": ["DFT reaches this structure both by itself and after a learned potential has taken the relaxation's first steps. No distortion of lower symmetry was looked for, except any that an order of spins or orbitals brings, so the crystal may be unstable against one.", "The states at the Fermi level are averaged over about 0.1 eV. Its bands overlap so little that this average may be what gives it most of them, so they and the Sommerfeld coefficient are only rough.", "The crystal's relaxation began in space group P-1 with 9 atoms in the primitive cell, and ended within 0.03 Å of the higher symmetry of space group C2/m.", "The strongest bonds, judged by their lengths, form layers and separate O₂ groups, and the shortest contact between those is O–F at 2.25 Å.", "The magnetic order is undecided, since the lowest states are too close to rank with confidence.", "Any gap is under 0.05 eV, as the valence and conduction bands touch or nearly do. They are at most 0.01 eV apart. The crystal's O₂ or O₃ groups have unpaired electrons, which r²SCAN+rVV10 spreads into a band. The superoxides of K, Rb and Cs are really insulators (Kováčik et al., 2012, arXiv:1206.1423), and this crystal may well be one too."]}, "run_times": {"relaxation_and_ground_state": ["The learned potential PET-MAD, first guess at the structure, which DFT may not use (9 atoms): 14 s on 4 vCPUs (Intel Xeon).", "r²SCAN+rVV10 single point (9 atoms, 72 k-points, spin-polarised): 63 s on 4 vCPUs (Intel Xeon).", "r²SCAN+rVV10 relaxation, 25 runs (spin-polarised): from 10 s (9 atoms, 280 k-points, 2 steps) to 4.3 min (18 atoms, 336 k-points, 16 steps) on 16 vCPUs, summing to 26 min.", "r²SCAN+rVV10 single point, 68 runs (spin-polarised): from 5 s (9 atoms, 140 k-points, light settings) to 48 s (18 atoms, 70 k-points, light settings) on 16 vCPUs, summing to 15 min.", "r²SCAN+rVV10 single point, 3 runs (9 atoms): from 13 s (140 k-points, light settings) to 15 s (60 k-points, spin-polarised) on 4 vCPUs (Intel Xeon), summing to 43 s.", "r²SCAN+rVV10 single point with band energies (18 atoms, 336 k-points, bands at 390 k-points, spin-polarised): 70 s on 16 vCPUs (Intel Xeon).", "Together these used 11 vCPU-hours."]}}